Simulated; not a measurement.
{"formula": "CaAg2Al3", "space_group": "P6/mmm", "property": "Bader charges", "method": {"name": "r²SCAN, with Bader's analysis of the density", "program": "our DFT code", "known_error": "In our tests on over 100 crystals, our DFT code's and VASP's mean charges of an element differed by 0.01 e in the median, and by about 0.3 e at most, in perchlorates, where our DFT code's match a calculation with all the electrons."}, "notes": ["A Bader charge is not an oxidation state: in a salt it's usually smaller, and in an alloy it also counts how the atoms share the space.", "Our own script averages the atoms' charges, and gives any maximum of the density on a bond between two like atoms of a non-metal or metalloid to those atoms.", "Electrons between the atoms, as in an electride, count as an atom's unless the density has a maximum there."], "structure": {"cell": {"a": 5.505, "c": 4.387}, "sites": [["Ca", "1a", 0, 0, 0], ["Ag", "2c", "1/3", "2/3", 0], ["Al", "3g", 0.5, 0, 0.5]], "relaxed_in": "r²SCAN", "starting_structure": "a calculated one from the Alexandria database"}, "values": {"mean_charges_e": {"Ca": 1.4, "Ag": -1.39, "Al": 0.46}, "mean_basin_volumes_Å3": {"Ca": 14.4, "Ag": 24.9, "Al": 16.9}}, "ground_state": {"method": "r²SCAN", "program": "our DFT code", "energy_above_hull_meV_per_atom": 0, "magnetic_order": "none"}, "run_times": {"this_property": ["Our DFT code, r²SCAN single point with Bader charges (6 atoms, 891 k-points): 11 s on 4 vCPUs (AMD EPYC)."]}}